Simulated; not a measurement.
{"formula": "Rb2MnCl6", "space_group": "Fm-3m", "property": "relaxed structure and formation energy", "method": {"name": "r²SCAN+U+rVV10 (U = 1.7 eV on Mn)", "program": "dft", "known_error": "On oxides and halides with a U in our tests, it missed measured formation enthalpies by 0.03 eV per atom and volumes by 2% on average. Its competing phases and elements may have used one too. Put on one zero, their energies agreed within 0.13 meV per atom in nine of ten, but about one magnetic run in fifty ended in another state."}, "notes": ["A learned potential took the relaxation's first steps, and DFT finished it. No distortion of lower symmetry was looked for, except any that an order of spins or orbitals brings, so the crystal may be unstable against one.", "The hull is built from a list of measured and predicted phases of these elements, in the same method. Most of those were relaxed by a learned potential and then loosely by DFT, which in a few left the potential's cell as it was.", "The energies of the metals with a U, and of O₂, F₂ and Cl₂, each have a shift that is fitted to measured formation enthalpies.", "The formation energy is relative to bcc Rb, Mn's fitted energy and Cl₂'s fitted energy.", "Our list of phases has no other structure of this formula, so none was compared.", "Its gap is called direct or indirect in the zone of the magnetic cell, which is twice as large as the crystal's primitive cell and folds its bands.", "In our tests on five chlorides and bromides, the gap in r²SCAN with a U was up to 1.5 eV too narrow.", "r²SCAN+U+rVV10 can choose the wrong magnetic order, or give one to a crystal that really has none."], "structure": {"cell": {"a": 9.758}, "sites": [["Rb", "8c", 0.25, 0.25, 0.25], ["Mn", "4a", 0, 0, 0], ["Cl", "24e", 0.235, 0, 0]], "relaxed_in": "r²SCAN+U+rVV10 (U = 1.7 eV on Mn)", "before_relaxation": {"source": "a measured one from the Crystallography Open Database", "space_group": "Fm-3m", "cell": {"a": 9.838}, "sites": [["Rb", "8c", 0.25, 0.25, 0.25], ["Mn", "4a", 0, 0, 0], ["Cl", "24e", 0.232, 0, 0]]}}, "values": {"formation_energy_eV_per_atom": -1.672, "energy_above_hull_meV_per_atom": 0, "band_gap_eV": 1.11, "gap_is_direct": false, "least_direct_gap_eV": 1.13, "density_g_per_cm3": 3.14, "volume_Å3_per_atom": 25.81, "magnetic_order": "antiferromagnetic", "kind_of_order_is_decided_in_this_method": true, "net_moment_μB_per_formula_unit": 0.0, "dimensions_of_bonding": 3, "is_polar": false, "nearest_neighbours_Å": {"Mn–Cl": 2.29, "Rb–Cl": 3.45}, "neighbours": {"Rb": "12 Cl at 3.45 Å [RbCl₁₂ cuboctahedron]", "Mn": "6 Cl at 2.29 Å [MnCl₆ octahedron]", "Cl": "1 Mn at 2.29 Å and 4 Rb at 3.45 Å"}, "lowest_mixture_of_other_formulas": [{"formula": "Rb4Mn3Cl12", "space_group": "Cmmm", "share_of_atoms": 0.704, "formation_energy_eV_per_atom": -1.812, "structure_is_from": "our own calculations"}, {"formula": "RbCl3", "space_group": "Pnma", "share_of_atoms": 0.296, "formation_energy_eV_per_atom": -1.216, "structure_is_by_analogy": true}], "energy_above_that_mixture_meV_per_atom": -36}, "measured": ["Measured at an unlisted temperature: a = 9.838 Å (Journal of Crystal and Molecular Structure 2, 143, 1972; COD 1526814). The relaxed volume is 2.4% smaller. In the measured cell, the relaxed fractional coordinates put every atom within 0.03 Å of its measured place.", "Measured: volume 26.45 Å³/atom (diffraction)."], "notes_on_the_results": {"notes": ["The relaxed crystal is itself among the listed phases, one from the Materials Project, and the Materials Project or the COD lists a sample in its space group.", "Occupations of the d shells' natural orbitals, out of 1 for each spin, with U = 1.7 eV on Mn: Mn, majority 1.00 × 3, 0.64 × 2 and minority 0.32 × 2, 0.09 × 3."]}, "run_times": {"relaxation_and_ground_state": ["r²SCAN+U+rVV10 single point, 5 runs (9 atoms, spin-polarised): from 7 s (108 k-points, light settings) to 11 s (6×6×6 k-mesh) on 4 vCPUs (AMD EPYC), summing to 41 s.", "r²SCAN+U+rVV10 single point, 3 runs (18 atoms, spin-polarised): from 6 s (64 k-points, light settings) to 10 s (108 k-points) on 16 vCPUs (AMD EPYC), summing to 24 s.", "r²SCAN+U+rVV10 relaxation (9 atoms, 4×4×4 k-mesh, spin-polarised, 5 steps): 13 s on 4 vCPUs (AMD EPYC).", "r²SCAN+U+rVV10 relaxation (9 atoms, 5×5×5 k-mesh, spin-polarised, 2 steps): 6 s on 16 vCPUs (AMD EPYC).", "r²SCAN+U+rVV10 single point with band energies, 2 runs (18 atoms, 108 k-points, spin-polarised): 13 s (bands at 6 k-points) and 15 s (bands at 33 k-points) on 16 vCPUs (AMD EPYC).", "Together these used 19 vCPU-minutes."]}}